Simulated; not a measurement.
{"formula": "TiNb2Ga2", "space_group": "P4/mbm", "property": "orbital make-up of the electronic states", "method": {"name": "r²SCAN, with Löwdin's projections of the states", "program": "our DFT code", "known_error": "In our tests on 61 crystals, our DFT code and VASP agreed within 0.05 eV on a centre and 1 point on a share nine times in ten, but another choice of orbitals often changes a share by 10 to 60% of itself, and typically moves a centre by 0.1 eV, or by 0.3 for an early metal's d and 0.7 for a metal's p."}, "notes": ["Our DFT code projects the states on free atoms' orbitals, made orthogonal by Löwdin's method, and our own script averages over energy, so counts and shares are approximate.", "A shell's centre is the mean energy of the middle 80% of its filled states, over all its element's atoms, and its marks are the means around their 10% and 90% points. Its count includes its share of the bonds, so a formally empty shell has one too.", "Energies are from the Fermi level, and states are counted down to −17 eV. A shell may have gaps between its marks, so its centre is a mean and needn't be a level. Weight in a distant band can pull a mark far out, and the centre too.", "Densities of states are of both spins, and are converged to about 5%, except beside narrow peaks and in dips. Those at the Fermi level are averaged over about 0.1 eV, so beside a steep edge they take in its tail.", "The rest of the states lies in shells that aren't named, such as most elements' outer s, or in no orbital, as between the atoms. Most metals' empty p shells aren't projected on, so their neighbours' counts and shares take in part of that weight."], "values": {"filled_shells": {"Ti 3d": {"electrons_per_atom": 2.7, "centre_eV": -1.04, "lower_mark_eV": -3.4, "upper_mark_eV": -0.2}, "Nb 4d": {"electrons_per_atom": 4.4, "centre_eV": -1.7, "lower_mark_eV": -5.0, "upper_mark_eV": -0.4}, "Ga 4s": {"electrons_per_atom": 1.0, "centre_eV": -6.9, "lower_mark_eV": -8.8, "upper_mark_eV": -3.9}, "Ga 4p": {"electrons_per_atom": 2.3, "centre_eV": -2.59, "lower_mark_eV": -6.0, "upper_mark_eV": -1.0}}, "states_at_the_fermi_level_per_eV_per_atom": 0.73, "mean_states_per_eV_per_atom_in_ranges_from_the_fermi_level": {"−1.5 to 0 eV": 1.02, "−0.3 to 0 eV": 1.02, "0 to 0.3 eV": 0.56, "0 to 1.5 eV": 0.47}, "shares_at_the_fermi_level_percent": {"Nb 4d": 56, "Ti 3d": 31, "Ga 4p": 6, "the rest": 7}, "states_at_the_fermi_level_per_eV_per_atom_of_its_element": {"Ti 3d": 1.14, "Nb 4d": 1.01, "Ga 4s": 0.006, "Ga 4p": 0.1}}, "structure": {"cell": {"a": 6.872, "c": 3.514}, "sites": [["Ti", "2a", 0, 0, 0], ["Nb", "4h", 0.1735, 0.6735, 0.5], ["Ga", "4g", 0.3725, 0.8725, 0]], "relaxed_in": "r²SCAN", "starting_structure": "a calculated one from the Alexandria database"}, "ground_state": {"method": "r²SCAN", "program": "our DFT code", "energy_above_hull_meV_per_atom": 27, "magnetic_order": "none"}, "notes_on_the_results": {"notes": ["Within 1.5 eV of the Fermi level the density of states, per eV and atom and averaged over about 0.1 eV, is highest (1.21) at the lower end of that range. Within 1.5 eV of the Fermi level it is lowest (0.29) at +0.65 eV."]}, "run_times": {"this_property": ["Our DFT code, r²SCAN single point with density of states (10 atoms, 250 k-points, 1,900-point k-mesh for the density of states): 12 s on 16 vCPUs (AMD EPYC)."]}}